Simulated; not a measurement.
{"formula": "CsMnF4·2H2O", "space_group": "C2/c", "property": "lattice thermal conductivity", "of": {"temperature_K": 600}, "method": {"name": "the phonons' Boltzmann equation with three-phonon, four-phonon and isotope scattering but none by spins, and wave-like tunnelling between branches, on forces from r²SCAN+U", "program": "The DFT code, phono3py 4.13 and FourPhonon 1.3, with our own scripts for the force constants", "known_error": "In our tests near 300 K, some in PBEsol, crystals that were too anharmonic for this method or had imaginary modes came out at 0.3 to 4 times the measured value."}, "notes": ["The forces are those of the ferromagnetic state that was calculated, at 0 K. Heat that the spins carry is left out, and so is their scattering of phonons. That scattering would lower the lattice's part, above all where the spins are disordered. In our test at 300 K, MnF₂, MnO and MnTe, and NiO and Fe₂O₃ with a U, came out at 0.7 to 1.4 times their measured conductivities, but Cr₂O₃ at 3.4 times.", "An element's sites are numbered in the order in which the structure lists them.", "Wavevectors q are in the reciprocal axes of the conventional cell.", "The remaining notes are on the crystal's structure and ground state.", "A measured crystal that otherwise matches it is reported with a distortion to a lower symmetry, which the calculated one lacks.", "In our tests on five chlorides and bromides, the gap in r²SCAN with a U was up to 1.5 eV too narrow. We have tested no fluoride, whose gap may be several eV too narrow.", "r²SCAN+U can choose the wrong magnetic order, or give one to a crystal that really has none."], "caution": "Some of these results are doubtful; see the notes after them.", "structure": {"cell": {"a": 11.971, "b": 6.576, "c": 9.31, "beta": 122.56}, "sites": [["Cs", "4e", 0, 0.2205, 0.25], ["Mn", "4c", 0.25, 0.25, 0], ["O", "8f", 0.1269, 0.3563, 0.7311], ["H", "8f", 0.0465, 0.2831, 0.6474], ["H", "8f", 0.1698, 0.405, 0.6728], ["F", "8f", 0.0968, 0.1675, 0.9885], ["F", "8f", 0.2326, 0.4899, 0.5644]], "relaxed_in": "r²SCAN+U (U = 1.7 eV on Mn)", "starting_structure": "a measured one from the Crystallography Open Database"}, "values": {"conductivity_W_per_m_K": null}, "ground_state": {"method": "r²SCAN+U", "program": "dft", "energy_above_hull_meV_per_atom": 0, "magnetic_order": "ferromagnetic", "kind_of_order_is_decided_in_this_method": false}, "notes_on_the_results": {"notes": ["The conductivity isn't settled, since in displacements as large as thermal motion's at 600 K the cubic forces are 31.4% of the harmonic ones, and we trust force constants of the lattice at rest only up to 30%. The fitted force constants give no imaginary phonon.", "Its phonons' widths are on average 34.8% of their frequencies, counting none as over 100%, where we trust this perturbation theory only up to 8%. Without four-phonon scattering, whose calculated rates are unsure once they are so high, the mean width would be 10.8%. The solution itself came to 1.73 W/(m K), as a mean over directions. That and the figures below may be far off, and count as no values. In our tests, crystals that were too anharmonic mostly came out at 0.4 to 0.9 times their measured conductivities, but CuI at 4 times. The force constants were fitted to the forces in 70 randomly displaced supercells, with Born charges found by perturbation theory with PBEsol+U, on the crystal as relaxed in that, with a U of 3.9 eV on Mn.", "By direction, the solution came to 2.46 W/(m K) along a, 1.14 along b and 1.82 along c, and its principal values are 1.14, 1.60 and 2.46. The lowest lies along b.", "The heat capacity is 2.55 MJ/(m³ K). In displacements as large as classical thermal motion's, the cubic forces are 31% of the harmonic ones. The strongest bonds set that figure, which says little of a loosely held atom. Over all the modes, most of which carry little heat, the phonons' widths are on average 34.8% of their frequencies, and would be 10.8% without four-phonon scattering. Four-phonon collisions make 42% of the scattering of those that carry the heat.", "Half of the heat is carried by phonons below 38 cm⁻¹, and nine tenths below 299, in a spectrum that reaches 3505 and whose widest gap runs from 1665 to 3394. Half is carried by free paths of over 0.68 nm, in modes that hold 2.4% of the heat capacity. Half is carried by phonons that are faster than 1.5 km/s, and half by those that live longer than 0.67 ps. These medians follow whichever modes still carry the heat, so more scattering can raise them. Those figures are of the mean over directions. In the worst one, half of the heat is carried by modes that hold 0.88% of the heat capacity, and the carriers' velocities have a median component that way of 1.0 km/s, and their lifetimes a median of 0.84 ps. In the best, those are 2.4%, 1.3 km/s and 0.24 ps.", "By frequency, in steps of 50 cm⁻¹ from zero, the shares of the heat are 56, 10, 4, 2, 10, 8 and 5%, with 4% above 350. By branch, counted from the lowest at each wavevector, the first 6 carry 20, 20, 13, 3, 2 and 1%, and the other 66 together 41%.", "These are the 8 modes with the largest shares of the heat on this mesh of 210 wavevectors, each with its number of equivalent wavevectors, its frequency, speed and lifetime, and their joint share: branch 3 at q = (0, 0, 1/5), ×2, 26 cm⁻¹, 2.8 km/s, 3.5 ps, 4.1%; branch 2 at q = (1/3, 0, −1/5), ×2, 18 cm⁻¹, 1.9 km/s, 4.5 ps, 2.8%; branch 1 at q = (1/3, 1/7, −1/5), ×4, 20 cm⁻¹, 1.6 km/s, 3.0 ps, 1.9%; branch 2 at q = (0, 1/7, 1/5), ×4, 22 cm⁻¹, 1.9 km/s, 2.0 ps, 1.9%; branch 3 at q = (1/3, 0, −1/5), ×2, 32 cm⁻¹, 2.9 km/s, 1.2 ps, 1.8%; branch 1 at q = (0, 1/7, 0), ×2, 12 cm⁻¹, 1.5 km/s, 6.5 ps, 1.8%; branch 2 at q = (1/3, 1/7, −1/5), ×4, 23 cm⁻¹, 1.9 km/s, 1.7 ps, 1.7%; branch 2 at q = (0, 0, 1/5), ×2, 17 cm⁻¹, 1.9 km/s, 3.2 ps, 1.7%. The modes nearest Γ also stand for the longer waves that the mesh misses, so their shares, and those of the lowest frequencies, depend on the mesh. The four-phonon rates are sampled at random, so the lifetime and share of a mode that is scattered mostly that way can be far off.", "It would be 9% higher without four-phonon scattering, the same with one isotope of each element, and the same by relaxation times, which treat every collision as resisting the flow. Tunnelling between modes gives 91% of it, or 1.6 W/(m K), which is left out of the shares of the heat above. In grains of 100 nm, whose walls scatter every phonon, it is 1.73 W/(m K), or 100% as much. That includes 1.6 W/(m K) of tunnelling, which was calculated again with the walls' scattering added to the modes' widths. Of the heat in those grains, tunnelling aside, half is carried below 40 cm⁻¹ and nine tenths below 300, and the lowest three branches carry 52%. With tunnelling, the conductivity within such a grain is 2.45 W/(m K) along a, 1.14 along b and 1.81 along c. Tunnelling isn't calculated again for the mean values without four-phonon scattering and with one isotope of each element, but is held at 1.6 W/(m K).", "By the fitted force constants, the lowest optical mode at Γ is 43 cm⁻¹, moving the atoms mostly along a, with 81% of its kinetic energy on Cs and 14% on F; and the lowest mode of the waves that double the cell, at the zone-boundary point q = (1, 0, 0), is 29 cm⁻¹, moving the atoms mostly along b, with 47% of its kinetic energy on Cs, 24% on F (14% on F2 and 10% on F1), 17% on Mn and 10% on O. Under 40 cm⁻¹ the fit can be off by tens of cm⁻¹, and can hide a weak instability. A mode can be low because its atoms are heavy, so these shares needn't show which atom is held most loosely.", "At 600 K its phonons are strongly damped. Heat then also shifts their frequencies, which is left out, and can change the value by a third or more. The widths and the four-phonon share may be too high, and the conductivity too low, since the crystal has stiff bonds, with phonons up to 3505 cm⁻¹, and where such bonds swing, as in a molecular ion, this method can overstate four-phonon scattering. Hydrogen's zero-point motion is large, and its effect on the force constants is left out. In our test, r²SCAN gave LiH 1.5 times its measured conductivity, and NaH 3 times a pressed pellet's.", "A separate calculation of its harmonic spectrum, by frozen waves, found no imaginary mode at its own wavevectors.", "The remaining notes are on the crystal's structure and ground state.", "The crystal's relaxation began in space group C2 with 24 atoms in the primitive cell, and ended within 0.03 Å of the higher symmetry of space group C2/c.", "The magnetic order is undecided, since the lowest states are too close to rank with confidence.", "The gap depends on the order: in r²SCAN+U and on the same k-points, another state, with opposed spins and no net moment, has a gap that is 0.08 eV wider."]}, "run_times": {"this_property": ["Drawing of randomly displaced supercells: 2 s on 4 vCPUs (AMD EPYC).", "r²SCAN+U single point, 74 runs (spin-polarised): from 10 s (96 atoms, 2 k-points) to 46 s (120 atoms, 2×2×2 k-mesh) on 16 vCPUs (AMD EPYC), summing to 29 min.", "PBEsol+U single point, 4 runs (24 atoms, spin-polarised): from 10 s (18 k-points, light settings) to 18 s (36 k-points) on 4 vCPUs (AMD EPYC), summing to 56 s.", "PBEsol+U single point (24 atoms, 144 k-points, spin-polarised): 14 s on 16 vCPUs (AMD EPYC).", "PBEsol+U search for the lowest filling of the orbitals, 2 runs (24 atoms, 12 k-points, spin-polarised, light settings): 11 to 20 s each on 4 vCPUs (AMD EPYC).", "PBEsol+U relaxation (24 atoms, 36 k-points, spin-polarised, 6 steps): 15 s on 16 vCPUs (AMD EPYC).", "PBEsol+U single point with band energies, 2 runs (24 atoms, 144 k-points, spin-polarised): 18 s (bands at 28 k-points) and 25 s (bands at 78 k-points) on 16 vCPUs (AMD EPYC).", "PBEsol+U DFPT permittivity and Born charges with their ground state (24 atoms, 48 k-points, further k-points of its own for the field's response, spin-polarised): 32 s on 16 vCPUs (AMD EPYC).", "phono3py and FourPhonon, phonon Boltzmann transport with three-phonon scattering and randomly sampled four-phonon processes, after a fit of force constants to given forces (24 atoms, 210 three-phonon q-points): 5.3 min on 16 vCPUs (AMD EPYC).", "Together these used 9.6 vCPU-hours."]}}